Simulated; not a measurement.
{"fragment": "SiFI2", "formula": "SiFI2", "face": "δ-Ni₂Si(100)", "about": "Part of a network of reactions for the thermal atomic layer deposition of Ni2Si on itself. The slab was cut from the crystal at rev-vdW-DF2's lattice (a = 5.016, b = 3.715, c = 7.040 Å), and is 6.9 Å thick, with its lowest 44% of atoms held and Ni outermost. In rev-vdW-DF2 it had the lowest surface energy, by only 1 to 3%, of 57 endings of 9 low-index faces that aren't polar, each in its smallest cell, at chemical potentials midway between those of the film's equilibria with its two neighbouring solids. In rev-vdW-DF2's tests of this slab with Cl, CO and an adatom, a finer k-mesh than the energies' moved an energy of adsorption by up to 0.007 eV (0.5%), a wider cell (where the site was the same) by 0.009 eV (0.7%), and more held layers by 0.07 eV (5.0%), where the percentages are of those energies' mean size. The film is taken to be this form of the crystal, though it may grow in another, or be amorphous.", "method": "Plane-wave PAW DFT. rev-vdW-DF2 made the structures and vibrations, from starts that learned potentials proposed, and r²SCAN+rVV10, optB88-vdW and RPBE are single points on those structures. optB88-vdW is close kin to rev-vdW-DF2, so their agreement shows little, and RPBE has no dispersion, so it binds large fragments too weakly. A star marks what is adsorbed. Each fragment is alone in its cell on a clean face, where a film that grows is crowded and rough. Energies are electronic, with no zero-point energy unless they say so. The slab is Ni48Si24, with its lowest 32 atoms held, in a cell of 1.05 nm² by 22.5 Å, with a dipole correction. Its k-mesh is 2×2 shifted for structures and 3×3 for energies, which are extrapolated from a Gaussian smearing of 0.2 eV. Each energy had a search for lower electronic states. rev-vdW-DF2's also tested for a magnet, and the other methods have spin only where it found one. Free molecules and solids were relaxed in rev-vdW-DF2 too, in cells and meshes of their own, and each method has one cutoff for them and the slab. Atoms count as bonded within 1.22 times the sum of their covalent radii plus 0.1 Å, and hollows of different stacking aren't told apart. Wavenumbers are with the slab held still, so by the reduced mass the stretch of a bond to one of its atoms is too low, by up to about half where that atom is much the lighter.", "search": "The learned potential PET-MAD relaxed 112 starts, which were made by docking it at random sites. It then tried 64 changes to the lowest. Another learned potential relaxed 144 more starts. DFT relaxed 5 of the proposed structures.", "known_errors": ["Against 9 binding energies of H, O and small molecules on Ru, Rh and Ir, derived from measurements, the mean absolute error was 0.33 eV (29% of the mean size) in rev-vdW-DF2, 0.49 (43%) in r²SCAN+rVV10, 0.33 (29%) in optB88-vdW and 0.29 (25%) in RPBE. In rev-vdW-DF2, all of them were too strong. RPBE's error is mostly that of NH₃ and two alkanes, which it binds too weakly or not at all. In rev-vdW-DF2, 7 differences between them of over 0.2 eV (0.61 on average) were 25% off, and 100% had the right sign. So rev-vdW-DF2 missed our pass mark (0.2 eV and 25%, with differences under 50% off and 85% right in sign). Trends between faces are barely tested. No measured case had a halogen, a precursor or a large ligand, or was on Mo or a compound.", "A random 75 early fragments were searched again, about three times as hard and from another seed. In rev-vdW-DF2 that found a state over 0.1 eV lower (3% of a mean formation energy) in 6 of them, by at most 0.8 eV. The larger ones among them had had about 50 to 65 starts on PET-MAD, where later ones have 112."], "first_starts_that_became_something_else_on_PET-MAD": {"SiFI* + I*": 38, "SiF* + 2 I*": 19}, "formation_energy_eV": {"reaction": "HF(g) + SiH4(g) + 2 HI(g) → SiFI2* + 3.5 H2(g)", "rev-vdW-DF2": -5.09, "r²SCAN+rVV10": -5.42, "optB88-vdW": -5.06, "RPBE": -3.73, "range": "1.69 eV, 35% of their mean size (0.36 eV without RPBE)", "signs": "agree"}, "in_rev-vdW-DF2": {"bonded": "Si to 2 Ni; I to 2 Ni; I to 1 Ni", "bonds_to_the_slab_Å": {"Si2–Ni(s)": [2.2, 2.31], "I3–Ni(s)": [2.61, 2.66], "I4–Ni(s)": [2.55]}, "own_bonds_Å": {"F1–Si2": 1.61, "Si2–I3": 2.71, "Si2–I4": 2.79}, "bader_charge_e": 0.03, "bader_charges_e": {"F1": -0.86, "Si2": 1.4, "I3": -0.23, "I4": -0.28}, "work_function_eV": {"clean": 4.95, "with_it": 5.01}, "d_band_centre_of_the_bonded_atoms_when_clean_eV": -1.48, "largest_move_of_a_slab_atom_Å": 0.46, "wavenumbers_cm-1": "18 32 56 71 103 114 127 153 181 242 295 830", "poses_and_their_eV_above_it_on_the_structures_mesh": [["Si to 2 Ni; I to 2 Ni; I to 1 Ni", 0.0], ["Si to 1 Ni; I to 1 Ni (×2)", 0.21], ["Si to 1 Ni; I to 1 Ni (×2)", 0.24], ["Si to 2 Ni and 1 Si; I to 1 Ni (×2)", 0.39]], "structure_Å": "F1 0.00 0.00 2.82; Si2 -0.15 -0.92 1.51; I3 1.73 -2.80 2.01; I4 -2.27 -2.41 2.53; Ni(s) -0.02 -0.02 -0.50; Ni(s) -1.76 -1.81 0.11; Ni(s) 2.67 -2.51 -0.46; Ni(s) 0.91 -4.30 0.04"}, "doubts": ["Some of these results are doubtful; see the notes after them."], "notes_on_the_results": {"doubts": ["In DFT 1 of its 5 starts didn't stay whole, and the lowest of those became SiFI* + I*, so this minimum may be a high and short-lived one, whose energy is no guide to how strongly the face binds it."]}, "run_times": ["a search for a fragment's poses with the learned potential PET-MAD (76 atoms): 394 s on 16 vCPUs (AMD EPYC).", "relaxations with a learned potential, and not DFT (76 atoms): 23 s on one shared H100.", "rev-vdW-DF2 relaxation of a slab, 6 runs (72 to 76 atoms): 23 to 105 s each on 16 vCPUs (AMD EPYC, Intel Xeon).", "rev-vdW-DF2 single point on a slab, with a search for lower electronic states, 3 runs (72 to 76 atoms): 21 to 223 s each on 16 vCPUs (AMD EPYC).", "r²SCAN+rVV10 single point on a slab, with a search for lower electronic states, 2 runs (72 to 76 atoms): 89 to 116 s each on 16 vCPUs (AMD EPYC).", "optB88-vdW single point on a slab, with a search for lower electronic states, 2 runs (72 to 76 atoms): 32 to 39 s each on 16 vCPUs (AMD EPYC).", "RPBE single point on a slab, with a search for lower electronic states, 2 runs (72 to 76 atoms): 26 to 103 s each on 16 vCPUs (AMD EPYC, Intel Xeon).", "rev-vdW-DF2 force constants of an adsorbate by finite differences in the DFT code (76 atoms): 247 s on 16 vCPUs (AMD EPYC)."]}